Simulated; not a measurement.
{"formula": "Mg6Pd5Sb", "space_group": "Immm", "property": "plasma frequency and Fermi velocity", "method": {"name": "r²SCAN", "program": "The DFT code and BoltzTraP2 26.3.1", "known_error": "In our tests on 28 metals, its plasma frequencies missed the measured ones by 13% in the median and were mostly too high, most of all in the magnets Fe and FeSn, at 1.7 and 2.6 times the measured."}, "notes": ["BoltzTraP2 interpolated the bands from 3112 irreducible k-points. The sums over the Fermi surface are at 300 K, without spin–orbit coupling. The plasma frequency is Drude's, unscreened. All electrons are taken to have one mean free path λ, which isn't calculated. Correlations that make electrons heavier are left out."], "structure": {"cell": {"a": 4.415, "b": 6.837, "c": 13.38}, "sites": [["Mg", "4g", 0, 0.2213, 0], ["Mg", "8l", 0, 0.2652, 0.3267], ["Pd", "2b", 0, 0.5, 0.5], ["Pd", "4i", 0, 0, 0.169], ["Pd", "4j", 0.5, 0, 0.3374], ["Sb", "2c", 0.5, 0.5, 0]], "relaxed_in": "r²SCAN", "starting_structure": "a calculated one from the Alexandria database"}, "values": {"plasma_frequency_eV": 4.97, "rms_fermi_velocity_1e5_m_per_s": 7.39, "resistivity_times_mean_free_path_1e-16_ohm_m2": 15.4, "lowest_plasma_frequency_eV": 4.73, "highest_plasma_frequency_eV": 5.18, "resistivity_times_mean_free_path_along_best_axis_1e-16_ohm_m2": 14.2, "resistivity_times_mean_free_path_along_worst_axis_1e-16_ohm_m2": 16.4}, "ground_state": {"method": "r²SCAN", "program": "dft", "energy_above_hull_meV_per_atom": 66, "magnetic_order": "none"}, "notes_on_the_results": {"notes": ["The plasma frequency is 5.18 eV along a, 4.99 along b and 4.73 along c, with a root mean square of 4.97. On their own k-mesh, these sums have 0.29 states per eV and atom at the Fermi level.", "The resistivity times λ is 14.2 × 10⁻¹⁶ Ω m² along a, 15.7 along b and 16.4 along c, with a harmonic mean of 15.4."]}, "run_times": {"this_property": ["r²SCAN single point with band energies, 11 runs (12 atoms, 243 k-points): from 9 s (bands at 77 k-points) to 37 s (bands at 1,037 k-points) on 16 vCPUs, summing to 3.8 min.", "BoltzTraP2, band interpolation and Boltzmann transport, 5 runs (12 atoms, 5 bands): from 7 s (77 irreducible k-points) to 59 s (3,112 irreducible k-points) on 4 vCPUs (Intel Xeon), summing to 1.8 min.", "Together these used 68 vCPU-minutes."]}}